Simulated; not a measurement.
{"material": "amorphous Sn₄₀Zn₂₈In₂₇Ge₅ oxide", "family": "amorphous oxide semiconductors", "design": {"base": "Sn", "second": "In", "second_percent": 27, "third": "Zn", "third_percent": 28, "fourth": "Ge", "fourth_percent": 5}, "nominal_atomic_percent": {"Ge": 1.93, "In": 10.44, "O": 61.32, "Sn": 15.47, "Zn": 10.83}, "method": "One cell of this glass, which learned potentials quenched from the melt and DFT then relaxed. One cell's values scatter about the glass's. Springs kept the hot anions from pairing. So fast a quench leaves more disorder than a real glass has, and the composition may really crystallise or unmix. VASP then calculated the cells in r²SCAN+rVV10 at one k-point, without spin. A cell counts as relaxed if no force is over 0.15 eV/Å. A learned potential proposes how the ions follow a strain or a field, and directions in which it slides are pinned. That can leave one cell's modulus a fifth too high. The moduli are Voigt's averages, an upper bound. Neighbours are counted within 1.32 times the cation's usual distance to its three nearest anions, and their means are over the cations. The mean bond length averages each kind of bond's median. The formation energy is from the elements' crystals and molecules, whose runs had their own cutoff and k-meshes, with no correction. The electrons' responses are plain r²SCAN's. ε∞ is from our DFT code, by perturbation theory on a 3×3×3 mesh, with the cells as VASP had relaxed them. The ions' part of κ is VASP's, with Born charges from a finite field at one k-point. The spectrum is VASP's, of independent electrons on a 3×3×3 mesh, with the empty bands raised by HSE06's shift. Tauc's line is fitted where α is 30,000 to 200,000 per cm, and no gap is given where it ends well below the cells' lowest transitions. The index is at 633 nm, from our DFT code's ε∞, with that spectrum's dispersion.", "check_against_measurements": {"summary": "Against measurements on dense films and bulk glasses of oxides and oxynitrides, this method's mean error, and its root-mean-square error in a change, were: density 1% low and 5% (45 cases); Young's modulus 18% low and 21% (29 cases); index 1% high and 3% (34 cases); dielectric constant κ 3% low and 37% (76 cases); Tauc gap 13% low and 23% (31 cases, and 1 with no value). Over amorphous materials of all sorts, they were 1% high and 2% for 50 bond lengths, and 1% high and 13% for 53 coordination numbers. No formation energy or thermal conductivity was compared. Those cases had ε∞ from VASP's finite field at one k-point, so the index and κ with our DFT code's ε∞ haven't been compared with measurements.", "properties": {"density": {"bar": "met", "least_change_taken_as_resolved": "12%"}, "Young's modulus": {"bar": "missed, with an error in a change of 21% (23% among films), against a bar of 11% and 64% for predicting no change", "least_change_taken_as_resolved": "26%"}, "refractive index": {"bar": "missed, with an error in a change of 4.1% among films, against a bar of 3.5% and 19% for predicting no change", "least_change_taken_as_resolved": "7%"}, "dielectric constant κ": {"bar": "missed, with an error in a change of 37% (45% among films), against a bar of 15% and 90% for predicting no change", "least_change_taken_as_resolved": "57%"}, "mean bond length": {"bar": "missed, with an error in a change of 2.7% among films, against a bar of 2% and 22% for predicting no change", "least_change_taken_as_resolved": "4%"}, "mean coordination number": {"bar": "missed, with an error in a change of 13% (15% among films), against a bar of 10% and 69% for predicting no change", "least_change_taken_as_resolved": "17%"}}}, "atoms_in_the_cell": {"Ge": 2, "In": 10, "O": 60, "Sn": 15, "Zn": 11}, "density_g_per_cm3": 6.507, "youngs_modulus_gpa": 133.746, "mean_coordination": 5.553, "mean_bond_length_angstrom": 2.076, "formation_energy_ev_per_atom": -1.733, "static_dielectric_constant": 14.886, "refractive_index": 2.136, "bulk_modulus_gpa": 122.541, "shear_modulus_gpa": 50.735, "electronic_dielectric_constant": 4.328, "hse06_gap_between_levels_at_gamma_ev": 2.195, "failures": [], "structure_from_the_learned_potential": {"cubic_cell_side_angstrom": 10.677, "positions_angstrom": {"Ge": [[3.572, 1.976, 2.512], [1.94, 6.487, 3.488]], "In": [[4.946, 8.554, 7.977], [1.441, 4.857, 8.894], [6.133, 0.549, 7.148], [0.467, 3.097, 3.92], [1.18, 2.361, 0.567], [7.207, 4.239, 0.804], [5.056, 5.812, 9.459], [6.043, 10.636, 3.027], [2.377, 8.041, 10.25], [10.447, 5.327, 1.228]], "O": [[10.025, 4.427, 5.018], [10.187, 10.472, 2.698], [2.384, 1.921, 9.596], [8.339, 4.382, 8.238], [2.921, 3.329, 1.393], [3.342, 4.564, 9.753], [5.154, 8.751, 3.705], [4.126, 10.216, 6.727], [9.333, 6.214, 2.876], [8.224, 6.885, 5.722], [7.781, 9.025, 3.708], [10.268, 2.742, 2.069], [0.758, 9.182, 0.322], [7.215, 4.048, 5.528], [10.634, 5.955, 7.955], [4.143, 0.555, 3.53], [4.696, 7.611, 5.988], [2.354, 4.437, 6.974], [6.243, 9.994, 9.078], [1.018, 10.152, 8.187], [8.644, 5.64, 0.213], [10.342, 1.121, 10.421], [5.944, 3.842, 9.61], [3.292, 7.089, 8.253], [4.017, 4.92, 4.862], [2.009, 1.348, 6.619], [10.47, 2.676, 7.684], [8.994, 8.238, 9.012], [4.688, 1.375, 8.757], [9.906, 9.53, 5.834], [7.318, 4.093, 2.932], [1.43, 6.202, 0.144], [2.031, 6.962, 5.217], [4.984, 2.878, 3.325], [5.251, 4.903, 1.275], [2.444, 2.511, 4.114], [5.185, 2.475, 6.322], [2.038, 0.961, 1.935], [6.782, 7.414, 1.152], [6.409, 7.314, 9.001], [0.858, 7.836, 3.049], [3.525, 9.616, 9.411], [7.01, 0.643, 5.107], [9.21, 0.336, 8.21], [5.813, 9.692, 1.131], [4.164, 7.079, 0.158], [3.075, 8.945, 1.56], [7.814, 1.049, 2.822], [1.223, 5.018, 2.868], [5.239, 5.304, 7.41], [1.971, 9.76, 4.404], [4.705, 1.559, 0.989], [3.583, 6.436, 2.728], [7.398, 2.041, 7.846], [6.849, 9.108, 6.657], [0.096, 3.867, 10.231], [8.612, 9.936, 0.374], [10.118, 1.427, 5.05], [6.501, 6.385, 3.771], [8.061, 2.397, 0.153]], "Sn": [[5.263, 4.848, 3.279], [10.162, 9.875, 9.624], [6.558, 7.915, 5.074], [7.211, 8.691, 10.264], [4.199, 2.8, 10.153], [4.829, 7.984, 1.806], [8.862, 10.659, 4.344], [9.008, 2.467, 9.037], [6.492, 3.769, 7.407], [1.417, 9.736, 2.305], [3.502, 6.009, 6.503], [2.893, 0.472, 8.234], [8.32, 5.261, 4.344], [9.121, 1.107, 1.37], [0.024, 0.798, 6.884]], "Zn": [[3.438, 3.218, 5.793], [3.086, 5.311, 1.004], [6.449, 2.477, 4.631], [3.656, 8.987, 5.021], [4.893, 0.017, 10.425], [0.625, 8.434, 5.052], [9.984, 4.471, 6.9], [8.667, 8.389, 7.062], [9.077, 6.086, 9.085], [2.805, 0.746, 4.968], [8.179, 7.592, 2.408]]}}, "structure_relaxed_by_dft": {"cubic_cell_side_angstrom": 10.665, "positions_angstrom": {"Ge": [[3.565, 1.967, 2.517], [1.934, 6.473, 3.485]], "In": [[4.945, 8.541, 7.961], [1.443, 4.876, 8.881], [6.146, 0.551, 7.149], [0.463, 3.09, 3.917], [1.177, 2.359, 0.56], [7.206, 4.261, 0.807], [5.046, 5.805, 9.453], [6.032, 10.628, 3.017], [2.376, 8.034, 10.232], [10.435, 5.316, 1.227]], "O": [[10.008, 4.416, 5.013], [10.171, 10.463, 2.691], [2.384, 1.914, 9.583], [8.334, 4.396, 8.226], [2.928, 3.321, 1.379], [3.336, 4.553, 9.735], [5.15, 8.744, 3.703], [4.115, 10.203, 6.713], [9.327, 6.195, 2.871], [8.214, 6.878, 5.72], [7.775, 9.015, 3.705], [10.252, 2.742, 2.06], [0.753, 9.169, 0.312], [7.197, 4.051, 5.525], [10.63, 5.976, 7.94], [4.134, 0.54, 3.532], [4.691, 7.592, 5.978], [2.346, 4.425, 6.969], [6.246, 9.98, 9.069], [1.024, 10.144, 8.176], [8.641, 5.652, 0.212], [10.324, 1.123, 10.397], [5.943, 3.843, 9.61], [3.273, 7.075, 8.243], [4.009, 4.907, 4.856], [2.011, 1.361, 6.61], [10.462, 2.676, 7.673], [8.982, 8.228, 9.004], [4.689, 1.375, 8.754], [9.894, 9.517, 5.827], [7.311, 4.085, 2.929], [1.424, 6.197, 0.145], [2.008, 6.936, 5.219], [4.985, 2.866, 3.323], [5.238, 4.905, 1.277], [2.443, 2.507, 4.102], [5.185, 2.463, 6.329], [2.031, 0.957, 1.928], [6.776, 7.388, 1.149], [6.404, 7.299, 8.985], [0.85, 7.821, 3.035], [3.526, 9.603, 9.397], [7.019, 0.641, 5.115], [9.193, 0.325, 8.181], [5.812, 9.67, 1.135], [4.157, 7.076, 0.154], [3.072, 8.934, 1.558], [7.8, 1.054, 2.822], [1.228, 4.994, 2.862], [5.22, 5.294, 7.406], [1.961, 9.74, 4.398], [4.708, 1.547, 0.995], [3.582, 6.43, 2.732], [7.398, 2.046, 7.861], [6.831, 9.099, 6.651], [0.088, 3.865, 10.204], [8.602, 9.926, 0.375], [10.109, 1.429, 5.042], [6.494, 6.377, 3.764], [8.052, 2.411, 0.16]], "Sn": [[5.252, 4.839, 3.279], [10.147, 9.867, 9.605], [6.549, 7.908, 5.064], [7.204, 8.673, 10.257], [4.201, 2.795, 10.153], [4.825, 7.967, 1.809], [8.857, 10.644, 4.337], [9.01, 2.495, 9.039], [6.487, 3.769, 7.405], [1.41, 9.72, 2.299], [3.492, 5.999, 6.49], [2.896, 0.473, 8.221], [8.308, 5.256, 4.341], [9.101, 1.107, 1.364], [0.025, 0.801, 6.874]], "Zn": [[3.436, 3.197, 5.8], [3.076, 5.307, 1.002], [6.448, 2.468, 4.626], [3.659, 8.988, 5.015], [4.893, 0.008, 10.416], [0.613, 8.412, 5.043], [9.977, 4.483, 6.893], [8.652, 8.379, 7.054], [9.064, 6.103, 9.066], [2.789, 0.742, 4.958], [8.182, 7.591, 2.404]]}}, "run_times": ["r²SCAN response to a field in our DFT code, 4 runs (96 to 98 atoms): 27 to 30 s each on one H100."]}